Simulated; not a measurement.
{"formula": "Lu2MoO6", "space_group": "I-42m", "property": "elastic stiffness", "method": {"name": "r²SCAN, from the stresses under strains of about 1% with the atoms relaxed, at 0 K", "program": "dft", "known_error": "In our tests of r²SCAN on semiconductors and insulators without moments, the bulk modulus was typically 6% from the measured one (167 crystals), and the shear modulus 4%, mostly too high (57)."}, "notes": ["The constants are the independent ones, in Voigt's notation, with x along a and y in the plane of a and b.", "The first three moduli are a polycrystal's, as Hill's means of Reuss's and Voigt's bounds, and they give the sound speeds and the Debye temperature. The hydrostatic bulk modulus is a single crystal's, in the limit of zero pressure. The minimum conductivity is Cahill's estimate of what vibrations alone would carry in the same solid fully disordered, at high temperature, and isn't the crystal's.", "An elastically stable crystal can still have unstable vibrations.", "The remaining notes are on the crystal's structure and ground state.", "In a wide-gap oxide of Ti, V, Nb, Ta, Mo or W, the gap in r²SCAN is typically 0 to 15% below the measured edge of absorption, by our tests."], "structure": {"cell": {"a": 4.007, "c": 15.108}, "sites": [["Lu", "4e", 0, 0, 0.3144], ["Mo", "2a", 0, 0, 0], ["O", "4d", 0, 0.5, 0.25], ["O", "8i", 0.2458, 0.2458, 0.0718]], "relaxed_in": "r²SCAN", "starting_structure": "a calculated one from the Alexandria database"}, "values": {"bulk_modulus_GPa": 144, "shear_modulus_GPa": 48.4, "young_modulus_GPa": 130, "poisson_ratio": 0.35, "elastically_stable": true, "elastic_constants_GPa": {"C11": 182, "C12": 128, "C13": 111, "C33": 236, "C44": 40.7, "C66": 99.7}, "density_g_per_cm3": 7.42, "hydrostatic_bulk_modulus_GPa": 143, "bulk_modulus_bounds_GPa": [143, 144], "shear_modulus_bounds_GPa": [43.9, 52.9], "universal_anisotropy_index": 1.0, "bulk_over_shear_modulus": 2.97, "young_moduli_along_x_y_z_GPa": [85.6, 85.6, 157], "linear_compressibilities_along_x_y_z_per_TPa": [2.59, 2.59, 1.79], "longitudinal_sound_speed_km_per_s": 5.3, "transverse_sound_speed_km_per_s": 2.55, "mean_sound_speed_km_per_s": 2.87, "debye_temperature_K": 359, "minimum_lattice_thermal_conductivity_W_per_m_K": 1.0}, "ground_state": {"method": "r²SCAN", "program": "dft", "energy_above_hull_meV_per_atom": 63, "magnetic_order": "none"}, "notes_on_the_results": {"notes": ["The remaining notes are on the crystal's structure and ground state.", "The crystal lies 63 meV per atom above another structure of this formula, one from the Materials Project in space group C2/c."]}, "run_times": {"this_property": ["r²SCAN relaxation in a fixed cell for the elastic constants, 2 runs (9 atoms, 147 k-points, 6 steps): 17 to 18 s each on 16 vCPUs (AMD EPYC).", "r²SCAN relaxation in a fixed cell for the elastic constants, 3 runs (9 atoms, 147 k-points): from 14 s (2 steps) to 30 s (5 steps) on 4 vCPUs (AMD EPYC), summing to 73 s.", "Together these used 14 vCPU-minutes."]}}